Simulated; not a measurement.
{"series": "A free film of monoclinic (P2₁/c) HfO2 with (111) faces, 8 layers of cations thick, at its crystal's own lattice, with both faces ended alike", "what_changes": "the ending", "about": "These values are gathered from the members' own records, and the series may have further members that aren't given here. A pair of members is compared in the methods that have both. The methods disagree on it if two put it in opposite orders, each by more than any stated margin, and it's otherwise too close to tell if one is within that margin. Signs are counted likewise. A percentage is null where the mean size is within the margin. Agreement between methods doesn't show that they're right.", "quantities": [{"quantity": "the film's gap, in eV", "methods_and_checks": [{"for": ["bare"], "about": "Single points, in VASP unless another code is named, on r²SCAN+rVV10 structures that the learned potential PET-MAD searched, at 0 K with static nuclei. One-shot HSE06 is HSE06's energy and levels on r²SCAN+rVV10's orbitals, without self-consistency. The crystals' ionisation energies in HSE06, one-shot or self-consistent, against 9 from photoemission on oxides and GaN: 7% off on average (our mark is 10%), and 3 are too large in size; the changes between them are 71% off (mark 50%), and 24 of 27 go the right way. This missed our marks. A search with twice the effort, from another seed, found a lower form, by over 0.02 J/m², in 0 of 40 bare films that keep their phase. The largest gain was 0.00 J/m², or 0% of their mean surface energy. The records give the forms so found, but a film with no such start may have missed as much. One-shot gaps are wider than self-consistent ones by 10% in TiO2, 32% in CeO2, and within 5% of them in our other compounds that had both."}, {"for": ["4 × (H2O taken up) on each face"], "about": "Single points, in VASP unless another code is named, on r²SCAN+rVV10 structures that the learned potential PET-MAD searched, at 0 K with static nuclei. One-shot HSE06 is HSE06's energy and levels on r²SCAN+rVV10's orbitals, without self-consistency. The crystals' ionisation energies in HSE06, one-shot or self-consistent, against 9 from photoemission on oxides and GaN: 7% off on average (our mark is 10%), and 3 are too large in size; the changes between them are 71% off (mark 50%), and 24 of 27 go the right way. This missed our marks. A search with twice the effort, from another seed, found a lower form, by over 0.02 J/m², in 3 of 34 films with an ending or moved ions that keep their phase. The largest gain was 0.09 J/m², or 8% of their mean surface energy. The records give the forms so found, but a film with no such start may have missed as much. With hydrogen on the faces, the levels depend on which of several nearly tied arrangements is lowest. In 33 of our first 94 watered films with several forms, those within 0.1 eV of each other differed by over 0.5 eV in the vacuum's step, and by up to 1.9 eV, or 30% of an ionisation energy. One-shot gaps are wider than self-consistent ones by 10% in TiO2, 32% in CeO2, and within 5% of them in our other compounds that had both."}, {"for": ["4 × (O replaced by 2 F) on each face"], "about": "Single points, in VASP unless another code is named, on r²SCAN+rVV10 structures that the learned potential PET-MAD searched, at 0 K with static nuclei. One-shot HSE06 is HSE06's energy and levels on r²SCAN+rVV10's orbitals, without self-consistency. The crystals' ionisation energies in HSE06, one-shot or self-consistent, against 9 from photoemission on oxides and GaN: 7% off on average (our mark is 10%), and 3 are too large in size; the changes between them are 71% off (mark 50%), and 24 of 27 go the right way. This missed our marks. A search with twice the effort, from another seed, found a lower form, by over 0.02 J/m², in 3 of 34 films with an ending or moved ions that keep their phase. The largest gain was 0.09 J/m², or 8% of their mean surface energy. The records give the forms so found, but a film with no such start may have missed as much. One-shot gaps are wider than self-consistent ones by 10% in TiO2, 32% in CeO2, and within 5% of them in our other compounds that had both."}], "members": [{"member": "bare", "r²SCAN+rVV10": 4.42, "one-shot HSE06": 5.63}, {"member": "4 × (H2O taken up) on each face", "r²SCAN+rVV10": 4.62, "one-shot HSE06": 5.82}, {"member": "4 × (O replaced by 2 F) on each face", "note": "It was cut through a plane of cations, which left at least one face grooved or stepped, with its outer plane only partly filled. Its layers here are equal groups of cations in order of their heights as cut, and one may span two planes. It lies on another cut of the crystal than the one that breaks the fewest bonds, on which it ended higher or left its phase. Like films may lie on either cut, and a difference between them can be mainly due to that. The bare film that its change counts from lies on another cut of the crystal, so that change includes rearranging the film from one cut to the other. Its cut leaves two unlike faces.", "r²SCAN+rVV10": 4.59, "one-shot HSE06": 5.8}], "agreement": {"margin": 0.05, "one-shot HSE06 against r²SCAN+rVV10": {"on_each_member's_sign": {"agree": 3, "disagree": 0}, "on_each_pair's_order": {"agree": 2, "disagree": 0, "too_close_to_tell": 1}, "mean_difference": 1.21, "mean_absolute_difference_as_percent_of_the_mean_size": 26.6, "mean_absolute_difference_in_changes_between_members_as_percent_of_their_mean_size": 5.0}}}, {"quantity": "the crystal's ionisation energy through the film's faces, as their mean, in eV", "methods_and_checks": [{"for": ["bare"], "about": "Single points, in VASP unless another code is named, on r²SCAN+rVV10 structures that the learned potential PET-MAD searched, at 0 K with static nuclei. One-shot HSE06 is HSE06's energy and levels on r²SCAN+rVV10's orbitals, without self-consistency. The crystals' ionisation energies in HSE06, one-shot or self-consistent, against 9 from photoemission on oxides and GaN: 7% off on average (our mark is 10%), and 3 are too large in size; the changes between them are 71% off (mark 50%), and 24 of 27 go the right way. This missed our marks. A search with twice the effort, from another seed, found a lower form, by over 0.02 J/m², in 0 of 40 bare films that keep their phase. The largest gain was 0.00 J/m², or 0% of their mean surface energy. The records give the forms so found, but a film with no such start may have missed as much. One-shot gaps are wider than self-consistent ones by 10% in TiO2, 32% in CeO2, and within 5% of them in our other compounds that had both."}, {"for": ["4 × (H2O taken up) on each face"], "about": "Single points, in VASP unless another code is named, on r²SCAN+rVV10 structures that the learned potential PET-MAD searched, at 0 K with static nuclei. One-shot HSE06 is HSE06's energy and levels on r²SCAN+rVV10's orbitals, without self-consistency. The crystals' ionisation energies in HSE06, one-shot or self-consistent, against 9 from photoemission on oxides and GaN: 7% off on average (our mark is 10%), and 3 are too large in size; the changes between them are 71% off (mark 50%), and 24 of 27 go the right way. This missed our marks. A search with twice the effort, from another seed, found a lower form, by over 0.02 J/m², in 3 of 34 films with an ending or moved ions that keep their phase. The largest gain was 0.09 J/m², or 8% of their mean surface energy. The records give the forms so found, but a film with no such start may have missed as much. With hydrogen on the faces, the levels depend on which of several nearly tied arrangements is lowest. In 33 of our first 94 watered films with several forms, those within 0.1 eV of each other differed by over 0.5 eV in the vacuum's step, and by up to 1.9 eV, or 30% of an ionisation energy. One-shot gaps are wider than self-consistent ones by 10% in TiO2, 32% in CeO2, and within 5% of them in our other compounds that had both."}, {"for": ["4 × (O replaced by 2 F) on each face"], "about": "Single points, in VASP unless another code is named, on r²SCAN+rVV10 structures that the learned potential PET-MAD searched, at 0 K with static nuclei. One-shot HSE06 is HSE06's energy and levels on r²SCAN+rVV10's orbitals, without self-consistency. The crystals' ionisation energies in HSE06, one-shot or self-consistent, against 9 from photoemission on oxides and GaN: 7% off on average (our mark is 10%), and 3 are too large in size; the changes between them are 71% off (mark 50%), and 24 of 27 go the right way. This missed our marks. A search with twice the effort, from another seed, found a lower form, by over 0.02 J/m², in 3 of 34 films with an ending or moved ions that keep their phase. The largest gain was 0.09 J/m², or 8% of their mean surface energy. The records give the forms so found, but a film with no such start may have missed as much. One-shot gaps are wider than self-consistent ones by 10% in TiO2, 32% in CeO2, and within 5% of them in our other compounds that had both."}], "members": [{"member": "bare", "r²SCAN+rVV10": 7.39, "one-shot HSE06": 8.13}, {"member": "4 × (H2O taken up) on each face", "r²SCAN+rVV10": 6.32, "one-shot HSE06": 7.05}, {"member": "4 × (O replaced by 2 F) on each face", "note": "It was cut through a plane of cations, which left at least one face grooved or stepped, with its outer plane only partly filled. Its layers here are equal groups of cations in order of their heights as cut, and one may span two planes. It lies on another cut of the crystal than the one that breaks the fewest bonds, on which it ended higher or left its phase. Like films may lie on either cut, and a difference between them can be mainly due to that. The bare film that its change counts from lies on another cut of the crystal, so that change includes rearranging the film from one cut to the other. Its cut leaves two unlike faces.", "r²SCAN+rVV10": 9.13, "one-shot HSE06": 9.86}], "agreement": {"margin": 0.05, "one-shot HSE06 against r²SCAN+rVV10": {"on_each_member's_sign": {"agree": 3, "disagree": 0}, "on_each_pair's_order": {"agree": 3, "disagree": 0}, "mean_difference": 0.733, "mean_absolute_difference_as_percent_of_the_mean_size": 9.6, "mean_absolute_difference_in_changes_between_members_as_percent_of_their_mean_size": 0.4}}}, {"quantity": "the mean surface stress, in N/m", "methods_and_checks": [{"for": ["bare"], "about": "Single points, in VASP unless another code is named, on r²SCAN+rVV10 structures that the learned potential PET-MAD searched, at 0 K with static nuclei. One-shot HSE06 is HSE06's energy and levels on r²SCAN+rVV10's orbitals, without self-consistency. It hasn't been checked against measurements. A search with twice the effort, from another seed, found a lower form, by over 0.02 J/m², in 0 of 40 bare films that keep their phase. The largest gain was 0.00 J/m², or 0% of their mean surface energy. The records give the forms so found, but a film with no such start may have missed as much."}, {"for": ["4 × (H2O taken up) on each face", "4 × (O replaced by 2 F) on each face"], "about": "Single points, in VASP unless another code is named, on r²SCAN+rVV10 structures that the learned potential PET-MAD searched, at 0 K with static nuclei. One-shot HSE06 is HSE06's energy and levels on r²SCAN+rVV10's orbitals, without self-consistency. It hasn't been checked against measurements. A search with twice the effort, from another seed, found a lower form, by over 0.02 J/m², in 3 of 34 films with an ending or moved ions that keep their phase. The largest gain was 0.09 J/m², or 8% of their mean surface energy. The records give the forms so found, but a film with no such start may have missed as much."}], "members": [{"member": "bare", "r²SCAN+rVV10": 3.51}, {"member": "4 × (H2O taken up) on each face", "r²SCAN+rVV10": 0.37}, {"member": "4 × (O replaced by 2 F) on each face", "note": "It was cut through a plane of cations, which left at least one face grooved or stepped, with its outer plane only partly filled. Its layers here are equal groups of cations in order of their heights as cut, and one may span two planes. It lies on another cut of the crystal than the one that breaks the fewest bonds, on which it ended higher or left its phase. Like films may lie on either cut, and a difference between them can be mainly due to that. The bare film that its change counts from lies on another cut of the crystal, so that change includes rearranging the film from one cut to the other. Its cut leaves two unlike faces.", "r²SCAN+rVV10": 1.44}]}]}